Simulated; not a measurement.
{"formula": "TiPt", "space_group": "Pmma", "property": "relaxed structure and ground state", "method": {"name": "B3LYP", "program": "dft", "in_general": "The crystal is relaxed with density functional theory in a plane-wave PAW code, using B3LYP, a hybrid functional that was fitted to molecules, with a fifth of exact exchange, with spin. DFT starts from a learned potential's guess (PET-MAD or PET-OMat) where that lies near the starting structure, and from the starting structure too where the guess goes far. A few collinear magnetic orders are tried wherever a moment survives, and the relaxation keeps the starting symmetry unless such an order lowers it. All this is at 0 K, for perfectly ordered crystals, without zero-point energy, spin–orbit coupling, a Hubbard U or long-range dispersion forces. Here r²SCAN relaxes each crystal first and searches its magnetic orders. B3LYP then relaxes it again on a coarser k-mesh, and its energy is corrected to the usual mesh by the change that r²SCAN shows between the two. In HSE06, where we tested it, that leaves an error of about 2 meV per atom in an insulator, and up to 20 in a metal. Where both functionals give a crystal no moments and a gap of over 0.15 eV, and r²SCAN shows that the coarser mesh displaces its structure, that is corrected in the same way."}, "notes": ["B3LYP began from r²SCAN's result, and ran on a coarser k-mesh. Its energy is corrected to the usual mesh by the change that r²SCAN shows between the two, which in a metal leaves it uncertain by 5 to 20 meV per atom."], "caution": "Some of these results are doubtful; see the notes after them.", "structure": {"cell": {"a": 4.65, "b": 2.791, "c": 4.917}, "sites": [["Ti", "2e", 0.25, 0, 0.2025], ["Pt", "2f", 0.25, 0.5, 0.6885]], "relaxed_in": "B3LYP", "starting_structure": "a calculated one from the Materials Project", "before_relaxation": {"space_group": "Pmma", "cell": {"a": 4.6, "b": 2.768, "c": 4.85}, "sites": [["Ti", "2e", 0.25, 0, 0.1988], ["Pt", "2f", 0.25, 0.5, 0.6878]]}}, "values": {"volume_Å3_per_atom": 15.95, "density_g_per_cm3": 12.64, "band_gap_eV": 0.0, "magnetic_order": "ferrimagnetic", "net_spin_moment_μB_per_formula_unit": 0.02, "largest_atomic_spin_moment_μB": 0.44}, "notes_on_the_results": {"notes": ["Relaxed TiPt: space group Pmma, 4 atoms in the primitive cell, 15.95 Å³ per atom, 12.64 g/cm³", "Neighbours: Ti has 8 Pt (4 at 2.76, 2 at 2.77 and 2 at 2.89 Å) and 4 Ti (2 at 2.79 and 2 at 3.06 Å) [anticuboctahedron]. Pt has 8 Ti (4 at 2.76, 2 at 2.77 and 2 at 2.89 Å) and 4 Pt (2 at 2.79 and 2 at 2.97 Å) [anticuboctahedron].", "Formation energy: −1.050 eV per atom, from hcp Ti (space group P6_3/mmc) and fcc Pt (space group Fm-3m, ferromagnetic in the lowest state that our search found in B3LYP, unlike the real metal).", "Magnetism: ferrimagnetic, with a net moment of 0.02 μB per formula unit (μ₀M = 0.009 T). Spins are parallel out to 3.06 Å, and opposed in all of the Ti–Ti pairs at 3.74 Å and in none at 4.14 Å. The moments within atomic spheres, whose radii are about 0.4 of each atom's shortest bond and so grow with it, are Ti 0.44 and −0.41 μB. This order is the lowest that a search in r²SCAN found from 13 collinear starts. In r²SCAN itself, the best order with opposed spins lies 3.2 meV per Ti below parallel spins.", "The d or f electrons can settle in several states. Started with a U on them, they end 17 meV per atom lower than from the usual start, before B3LYP moves any atom, and that state is given. The U itself isn't in the result. In a metal so small a difference may come from the coarse k-mesh, so the other state may be the lower. In a magnetic alloy or element, B3LYP has several states of the d orbitals, and one of lower symmetry may lie below this one. In our tests in HSE06 one did in four of eight such metals, by 0.04 to 0.21 eV per atom.", "r²SCAN had relaxed the crystal to 15.46 Å³ per atom.", "Band gap (B3LYP): none, so it is a metal."], "on_the_method": {"caveats": ["The U itself isn't in the result. In a metal so small a difference may come from the coarse k-mesh, so the other state may be the lower. In a magnetic alloy or element, B3LYP has several states of the d orbitals, and one of lower symmetry may lie below this one. In our tests in HSE06 one did in four of eight such metals, by 0.04 to 0.21 eV per atom.", "Its ground state is ferrimagnetic by opposed spins, unequal in size or number, on sites that are all alike in the starting structure."]}}, "run_times": {"this_calculation": ["r²SCAN single point, 16 runs: from 4 s (4 atoms, 432 k-points) to 57 s (8 atoms, 1,700 k-points, spin-polarised) on 4 vCPUs, summing to 4.5 min.", "r²SCAN single point, 6 runs (8 atoms, spin-polarised): from 7 s (256 k-points, light settings) to 32 s (672 k-points) on 16 vCPUs, summing to 91 s.", "r²SCAN relaxation, 5 runs (spin-polarised): from 7 s (8 atoms, 324 k-points, 5 steps) to 38 s (4 atoms, 3,400 k-points, 6 steps) on 16 vCPUs, summing to 92 s.", "B3LYP single point, 5 runs (spin-polarised): from 3.2 min (4 atoms, 432 k-points) to 5.2 min (8 atoms, 216 k-points) on 16 vCPUs (AMD EPYC), summing to 20 min.", "B3LYP relaxation, 2 runs: 4.4 min (4 atoms, 432 k-points, 7 steps) and 28 min (8 atoms, 216 k-points, spin-polarised, 6 steps) on 16 vCPUs (AMD EPYC).", "Together these used 15 vCPU-hours."]}}